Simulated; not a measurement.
{"formula": "ZnGeAs2", "space_group": "R3m", "property": "surface energy and work function", "of": {"face": "(1 0 -1 1)", "terminations": ["half a plane of Zn, with As at 0.45 Å beneath it as cut", "half a plane of Zn, with As at 1.24 Å beneath it as cut"]}, "method": {"name": "r²SCAN on a slab", "program": "dft", "known_error": "In our r²SCAN tests, work functions were 0.2 eV too low on average and up to 0.7 (37 faces of 16 crystals), and five elements' mean surface energies within 21% of measurement; compounds' are untested."}, "notes": ["The surface stress is rough: in our test on one face of a metal, it went from 0.8 to 1.9 N/m with the mesh and the thickness.", "The cut leaves half of one plane on each side, and a face that ends in a whole plane can have very different values.", "The cut breaks 7.5 Zn–As (2.39 to 2.54 Å) and 3.8 Ge–As (2.54 Å) bonds per nm², for the two new faces together.", "The slab's two sides differ, so its energy and stress are their means, and any pair of numbers is in the order of the terminations.", "The slab is bare and stoichiometric. A learned potential (PET-OMat) chose its cut and starting positions, from which r²SCAN relaxed it, with its middle held. A reconstruction may have been missed, and no other thickness was tried."], "structure": {"cell": {"a": 4.02, "c": 19.518}, "sites": [["Zn", "3a", 0, 0, 0], ["Ge", "3a", 0, 0, 0.4839], ["As", "3a", 0, 0, 0.362], ["As", "3a", 0, 0, 0.8699]], "relaxed_in": "r²SCAN", "starting_structure": "a calculated one from the Materials Project", "slab": {"atoms": 40, "thickness_A": 17.1, "surface_cell": {"a": 6.91, "b": 8.04, "gamma": 73.1}}}, "values": {"mean_surface_energy_J_per_m2": 0.78, "work_function_eV": [4.77, 4.88], "mean_tensile_surface_stress_averaged_over_directions_N_per_m": 1.1, "outer_atoms_move_out_from_slab_middle_A": [{"Zn": -0.71}, {"Zn": -0.96}]}, "ground_state": {"method": "r²SCAN", "program": "dft", "energy_above_hull_meV_per_atom": 72, "magnetic_order": "none"}, "notes_on_the_results": {"notes": ["Relaxing forms new As–As bonds of 2.61 Å.", "Another cut of this face gives 0.83 J/m², as the mean of its two sides.", "The remaining notes are on the crystal's structure and ground state.", "The crystal lies 72 meV per atom above another structure of this formula, a measured one (COD 2310650) in space group I-42d."]}, "run_times": {"this_property": ["The learned potential PET-OMat, first guess at the structure, which DFT may not use (4 atoms): 14 s on 4 vCPUs (Intel Xeon).", "The learned potential PET-OMat, screening and relaxations of candidate slabs, 3 runs (at most 112 atoms): from 38 s (1 face) to 3.1 min (12 faces) on 16 vCPUs, summing to 4.3 min.", "r²SCAN relaxation in a fixed cell (8 atoms, 81 k-points, cell with vacuum, 5 steps): 26 s on 4 vCPUs (Intel Xeon).", "r²SCAN relaxation in a fixed cell, 4 runs (cell with vacuum): from 60 s (20 atoms, 81 k-points, 6 steps) to 3.9 min (40 atoms, 30 k-points, 7 steps) on 16 vCPUs (Intel Xeon), summing to 9.6 min.", "r²SCAN single point, 4 runs: from 24 s (8 atoms, 196 k-points, cell with vacuum) to 1.9 min (4 atoms, 2,240 k-points) on 4 vCPUs (Intel Xeon), summing to 5.0 min.", "r²SCAN single point, 6 runs: from 42 s (8 atoms, 1,120 k-points) to 4.5 min (40 atoms, 56 k-points, cell with vacuum) on 16 vCPUs (Intel Xeon), summing to 13 min.", "Together these used 7.6 vCPU-hours.", "These runs were for 5 cuts of its faces together."]}}